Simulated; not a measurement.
{"property": "how strain changes a hop's barrier", "host": "α-Al2O3", "formula": "Al2O3", "defect": "N on a site of O paired with a vacancy of O", "symbol": "N_O–v_O", "method": "Plane-wave PAW DFT, in a supercell of 190 sites with one k-point away from Γ, Gaussian smearing of 0.01 eV and no symmetry, at 0 K and without vibrations, dispersion or spin–orbit coupling. The starts are the lowest form and the highest saddle of the lowest path for long-range travel that a search with elastic bands had found in r²SCAN, without strain and with an older build. That path keeps the vacancy within 4.0 Å of the guest. r²SCAN relaxed the atoms to 0.005 eV/Å without strain, and to 0.01 at each strain of the series. The saddle, to twice those forces, came from a minimum-mode search that tested its curvature and order once but not its ends, and was mostly followed by relaxations across that mode and our own Newton steps along it. HSE06, PBEsol and DD-r²SCAN each moved the atoms again, without strain. Each method has its own lattice and elastic constants, and its cutoff's middle is 570 eV in r²SCAN, 510 eV in HSE06, 510 eV in PBEsol and 570 eV in DD-r²SCAN. DD-r²SCAN is a dielectric-dependent global hybrid on r²SCAN, whose 32.2% of exact exchange is the inverse of r²SCAN's optical permittivity. Each relaxed cell was searched for lower electronic states. A strained one starts from the unstrained structure and magnetic order, so another form may come lower under strain. Dipoles come from the stress less the perfect supercell's, averaged over the defect's own symmetry. Charged formation energies have Kumagai and Oba's correction, with r²SCAN's static permittivity and its slope in the strain. Their dipoles take the band edge's own slope, in place of the program's estimated offset. A barrier is a plain difference of energies.", "known_error": "This kind missed its check against measurements. The main methods missed five measured migration volumes, all small, by 93% of their mean size on average. Only one was in a host with a gap, germanium, where r²SCAN has the right sign but over twice the size. No saddle's anisotropy was checked. A migration volume can depend on the supercell's size, mostly in oxides and Ge. In r²SCAN a larger supercell changed 13 of 77 migration volumes by over 10% and 0.5 Å³, with a median of 19% among those. Ten of them were among the 32 in oxides, and two among the five in Ge.", "definitions": "Strain and stress are positive in tension. The conventional cell's a lies along x and its b in the plane of x and y, and tensors are listed as xx, yy, zz, yz, xz and xy. The elastic dipole is minus the formation energy's slope in the strain, with the atoms' chemical potentials fixed. The relaxation volume is that energy's slope in the pressure, where 1 Å³ is 6.24 meV/GPa. It's the crystal's change of volume at a fixed number of sites. An atom's listed neighbours are only its nearest, and may leave out bonds that are over about a tenth longer. So these volumes and the series leave out the new site that a vacancy's atom may take elsewhere, which its formation volume and enthalpy would include. A charged defect's values depend on where its electrons go, and have the Fermi level tied to the valence band's top unless they name the conduction band. Where a strain splits either edge, dipoles and slopes take its mean. The barrier is the saddle's energy over the lowest form's, which needn't lie beside it, and leaves out the defect's formation. The migration dipole is the saddle's less the mean over the lowest form's orientations, and a positive migration volume means that pressure raises the barrier. Under biaxial strain the crystal is a film on the named plane with a free face, and under uniaxial stress a bar along the named direction with free sides, both by linear elasticity. Slopes are for the printed orientation under each equivalent plane or direction. The series takes at each sign the one that lowers the energy most, as if the defect could turn, and does so for the form and the saddle separately, so it gives the easiest copy of this hop, which needn't be enough for long-range travel. The barrier's slopes hold only while a strain splits the lowest form's orientations by less than kT.", "notes": ["Another form lay within 0.15 eV of the lowest, and could fall below it under strain.", "This charge needn't be the stable one at a given Fermi level.", "The series changes the barrier by more than the margin at which the search met another saddle on this path. No such rival was strained, so at the larger strains this needn't be the barrier to travel.", "In r²SCAN the program doubted the state or energy of the saddle (replaced_spins).", "PBEsol has no value for the saddle, since its spin was shared out differently.", "In HSE06 a first try at the saddle didn't finish, so its limits on the forces are 2.5 times the usual ones.", "In r²SCAN the search for lower electronic states lowered the saddle by 0.12 eV, and the values are for that lower state."], "host_crystal": {"space_group": "R-3c", "a_b_c_Å": {"r²SCAN": [4.759, 4.759, 12.996], "HSE06": [4.753, 4.753, 12.98], "PBEsol": [4.774, 4.774, 13.014], "DD-r²SCAN": [4.719, 4.719, 12.89]}, "volume_per_atom_Å3": {"r²SCAN": 8.5, "HSE06": 8.46, "PBEsol": 8.56, "DD-r²SCAN": 8.29}, "bulk_modulus_GPa": {"r²SCAN": 255, "HSE06": 258, "PBEsol": 242, "DD-r²SCAN": 277}, "elastic_constants_in_r²SCAN_GPa": {"C11": 499, "C12": 162, "C13": 119, "C14": 22, "C24": -22, "C33": 503, "C44": 150, "C56": 22, "C66": 168}, "band_gap_eV": {"r²SCAN": 7.15, "HSE06": 8.17, "PBEsol": 6.04, "DD-r²SCAN": 10.51}, "gap_under_pressure_meV_per_GPa": {"r²SCAN": 49.6, "HSE06": 51.3, "PBEsol": 49.4, "DD-r²SCAN": 50.2}}, "lowest_form": {"charge": -1, "net_spin_μB": 0, "structure_in_r²SCAN": {"point_group_within_0.1_Å": "1", "in_words": "One N has 4 Al at 1.82 to 1.88 Å, and lies on a site of O, which in the perfect crystal has 4 neighbours at a mean 1.91 Å. A site of O, which in the perfect crystal has 4 neighbours at a mean 1.91 Å, is empty, with 2 Al at 1.70 to 1.71 Å and 2 Al at 2.00 Å from its middle.", "nearest_atoms_Å": ["N 1.06 0.62 0.00", "Al -2.58 -0.74 0.76", "Al -0.40 -2.00 -0.77", "Al 2.02 -0.71 0.80", "Al 2.02 1.98 -0.80", "Al -0.27 0.66 1.32", "Al -0.28 0.68 -1.31"]}, "Bader_charges_and_volumes_in_r²SCAN": "N -2.49 e and 14.4 Å³; the perfect host's Al +2.60 e and 3.1 Å³; the perfect host's O -1.73 e and 12.1 Å³", "elastic_dipole_eV": {"r²SCAN": [3.2, 8.1, -2.5, -1.1, 1.3, 1.4], "HSE06": [3.2, 8.2, -2.4, -1.1, 1.3, 1.4], "PBEsol": [2.9, 7.6, -2.9, -1.1, 1.3, 1.3], "DD-r²SCAN": [3.5, 8.6, -2.3, -1.2, 1.4, 1.4]}, "relaxation_volume_Å3": {"r²SCAN": 1.7, "HSE06": 1.8, "PBEsol": 1.6, "DD-r²SCAN": 1.8}, "relaxation_volume_with_the_Fermi_level_at_the_conduction_band_Å3": {"r²SCAN": -6.2, "HSE06": -6.5, "PBEsol": -6.3, "DD-r²SCAN": -6.3}}, "saddle": {"charge": -1, "net_spin_μB": 0, "structure_in_r²SCAN": {"point_group_within_0.1_Å": "1", "in_words": "One N has 4 Al at 1.80 to 1.88 Å, and lies on a site of O, which in the perfect crystal has 4 neighbours at a mean 1.91 Å. One O lies between the sites, with 1 Al at 1.77 Å and 2 Al at 1.99 to 2.01 Å. A site of O, which in the perfect crystal has 4 neighbours at a mean 1.91 Å, is empty, with 1 Al at 1.79 Å and 3 Al at 2.02 to 2.09 Å from its middle. A site of O, which in the perfect crystal has 4 neighbours at a mean 1.91 Å, is empty, with 1 Al at 1.61 Å and 3 Al at 1.95 to 1.96 Å from its middle. The host's other largest moves are Al by 0.36 Å. The largest moments, in μB, are -0.14 on Al, -0.10 on Al and 0.10 on Al.", "nearest_atoms_Å": ["N 0.08 -1.69 -0.88", "O 0.17 0.51 0.38", "Al 0.93 -0.14 -1.35", "Al -1.43 1.18 0.00", "Al 1.06 -0.15 2.05", "Al 1.05 -2.96 -0.05", "Al -1.25 -1.59 -2.19", "Al -1.31 -1.72 0.38", "Al 1.09 2.49 -2.17", "Al 1.03 2.48 0.55", "Al -1.34 1.25 2.73"]}, "Bader_charges_and_volumes_in_r²SCAN": "N -2.43 e and 13.6 Å³; O -2.01 e and 14.3 Å³", "elastic_dipole_eV": {"r²SCAN": [16.2, 16.7, 2.7, 4.2, 0.2, 1.2], "HSE06": [16.5, 16.7, 3.0, 4.2, 0.2, 1.0], "DD-r²SCAN": [16.3, 17.4, 1.9, 4.0, 0.5, 1.2]}, "relaxation_volume_Å3": {"r²SCAN": 7.2, "HSE06": 7.3, "DD-r²SCAN": 6.7}, "relaxation_volume_with_the_Fermi_level_at_the_conduction_band_Å3": {"r²SCAN": -0.7, "HSE06": -0.9, "DD-r²SCAN": -1.4}}, "hop": {"largest_moves_between_its_ends": "O by (-0.9, -1.4, 2.2) Å", "barrier_eV": {"r²SCAN": 5.07, "HSE06": 5.16, "DD-r²SCAN": 5.56}, "migration_dipole_eV": {"r²SCAN": [10.5, 11.1, 5.2, 4.2, 0.2, 1.2], "HSE06": [10.8, 11.0, 5.4, 4.2, 0.2, 1.0], "DD-r²SCAN": [10.2, 11.3, 4.2, 4.0, 0.5, 1.2]}, "migration_volume_Å3": {"r²SCAN": 5.5, "HSE06": 5.5, "DD-r²SCAN": 4.9}, "slopes_of_the_barrier": {"meV_per_%_of_biaxial_strain": {"(0 0 1)": {"r²SCAN": -191, "HSE06": -191, "DD-r²SCAN": -195}}, "meV_per_%_of_strain_under_uniaxial_stress": {"[1 0 0]": {"r²SCAN": -56, "HSE06": -58, "DD-r²SCAN": -54}, "[0 1 0]": {"r²SCAN": -60, "HSE06": -60, "DD-r²SCAN": -63}, "[1 1 0]": {"r²SCAN": -86, "HSE06": -83, "DD-r²SCAN": -89}}}, "classical_rates_with_an_assumed_prefactor_of_1e13_per_s": {"at_400_°C": {"log10_of_hops_per_s": {"r²SCAN": -24.9, "HSE06": -25.7, "DD-r²SCAN": -28.6}, "factor_at_1_GPa_of_pressure": {"r²SCAN": 0.55, "HSE06": 0.55, "DD-r²SCAN": 0.59}, "range_of_the_methods_in_decades": 3.7}, "at_1000_°C": {"log10_of_hops_per_s": {"r²SCAN": -7.1, "HSE06": -7.4, "DD-r²SCAN": -9.0}, "factor_at_1_GPa_of_pressure": {"r²SCAN": 0.73, "HSE06": 0.73, "DD-r²SCAN": 0.76}, "range_of_the_methods_in_decades": 2.0}}}, "agreement_of_the_methods": "Each of the defect's volumes and slopes has 3 to 4 methods. Of the 9 that aren't close to zero, they agree on every sign, and their range is a median 7% of the largest size.", "series_in_r²SCAN": {"hydrostatic_pressure": {"volume_change_%": [-1.5, 0.0, 1.5], "pressure_GPa": [3.96, 0.0, -3.71], "lowest_form": {"mean_distance_from_N_to_its_4_nearest_Al_Å": [1.848, 1.856, 1.864], "mean_distance_from_an_empty_site_of_O_to_its_neighbours_Å": [1.841, 1.856, 1.87]}, "saddle": {"mean_distance_from_N_to_its_4_nearest_Al_Å": [1.837, 1.844, 1.851], "mean_distance_from_an_empty_site_of_O_to_its_neighbours_less_any_that_has_left_its_site_Å": [1.913, 1.927, 1.942]}, "barrier_eV": [5.195, 5.068, 4.93]}, "biaxial_strain_on_(0 0 1)": {"strain_%": [-2.0, -1.0, 0.0, 1.0, 2.0], "stress_GPa": [-12.97, -6.27, 0.0, 5.85, 11.31], "volume_change_per_unit_strain": 1.53, "lowest_form": {"mean_distance_from_N_to_its_4_nearest_Al_Å": [1.839, 1.848, 1.856, 1.865, 1.873], "mean_distance_from_an_empty_site_of_O_to_its_neighbours_Å": [1.824, 1.839, 1.856, 1.872, 1.889]}, "saddle": {"mean_distance_from_N_to_its_4_nearest_Al_Å": [1.827, 1.836, 1.844, 1.852, 1.86], "mean_distance_from_an_empty_site_of_O_to_its_neighbours_less_any_that_has_left_its_site_Å": [1.897, 1.912, 1.927, 1.943, 1.959]}, "barrier_eV": [5.421, 5.252, 5.068, 4.869, 4.657]}, "uniaxial_stress_along_[1 0 0]_unless_another_is_named": {"strain_%": [-1.0, 0.0, 1.0], "stress_GPa": [-4.31, 0.0, 4.23], "volume_change_per_unit_strain": 0.54, "lowest_form": {"direction": ["[1 0 0]", null, "[1 1 0]"], "mean_distance_from_N_to_its_4_nearest_Al_Å": [1.853, 1.856, 1.859], "mean_distance_from_an_empty_site_of_O_to_its_neighbours_Å": [1.851, 1.856, 1.863]}, "saddle": {"direction": ["[1 0 0]", null, "[1 1 0]"], "mean_distance_from_N_to_its_4_nearest_Al_Å": [1.84, 1.844, 1.846], "mean_distance_from_an_empty_site_of_O_to_its_neighbours_less_any_that_has_left_its_site_Å": [1.922, 1.927, 1.935]}, "barrier_eV": [5.151, 5.068, 5.003]}}, "run_times": ["r²SCAN relaxation and search for lower states of the perfect supercell, in the DFT code (190 atoms): 118 s on 8 vCPUs (AMD EPYC).", "r²SCAN relaxation and search for lower states, in the DFT code (189 atoms): 167 s on 8 vCPUs (Intel Xeon).", "r²SCAN relaxations and searches for lower states under strain of the perfect supercell, in the DFT code, 4 runs (190 atoms): 191 to 291 s each on 8 vCPUs (AMD EPYC).", "r²SCAN relaxations and searches for lower states under strain, in the DFT code (189 atoms): 1,044 s on 8 vCPUs (Intel Xeon).", "r²SCAN saddle search and search for lower states, in the DFT code (189 atoms): 6,345 s on 8 vCPUs (Intel Xeon).", "r²SCAN saddle searches and searches for lower states under strain, in the DFT code (189 atoms): 6,697 s on 8 vCPUs (Intel Xeon).", "HSE06 relaxation and search for lower states of the perfect supercell, in the DFT code (190 atoms): 35 s on one H200.", "HSE06 relaxation and search for lower states, in the DFT code (189 atoms): 1,814 s on 8 vCPUs (Intel Xeon).", "HSE06 saddle search and search for lower states, in the DFT code (189 atoms): 173 s on one H100.", "PBEsol relaxation and search for lower states of the perfect supercell, in the DFT code (190 atoms): 55 s on 8 vCPUs (AMD EPYC).", "PBEsol relaxation and search for lower states, in the DFT code (189 atoms): 215 s on 8 vCPUs (Intel Xeon).", "PBEsol saddle search and search for lower states, in the DFT code (189 atoms): 3,199 s on 8 vCPUs (Intel Xeon).", "DD-r²SCAN relaxation and search for lower states of the perfect supercell, in the DFT code (190 atoms): 36 s on one H200.", "DD-r²SCAN relaxation and search for lower states, in the DFT code (189 atoms): 35 s on one H100.", "DD-r²SCAN saddle search and search for lower states, in the DFT code (189 atoms): 258 s on one H100."]}